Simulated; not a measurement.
{"formula": "Na2CoTe2F", "space_group": "P-3m1", "property": "relaxed structure and formation energy", "method": {"name": "r²SCAN", "program": "dft", "known_error": "On compounds other than oxides and halides in our tests, it missed measured formation enthalpies by 0.06 eV per atom and volumes by 1.6% on average. Its competing phases and elements may have used any of our builds. Put on one zero, their energies agreed within 0.13 meV per atom in nine of ten, but about one magnetic run in fifty ended in another state."}, "notes": ["A learned potential took the relaxation's first steps, and DFT finished it. No distortion of lower symmetry was looked for, except any that an order of spins or orbitals brings, so the crystal may be unstable against one.", "The values with spin–orbit coupling rest on a further run, with no atom moved. All the others leave it out.", "The hull is built from a list of measured and predicted phases of these elements, in the same method. Most of those were relaxed by a learned potential and then loosely by DFT, which in a few left the potential's cell as it was.", "In our tests the cohesive energies of 22 transition metals missed by 0.4 eV per atom on average, and a compound carries its elements' errors in proportion.", "A label such as Na1 counts that element's sites, in the structure's order.", "Our list of phases has no other structure of this formula, so none was compared.", "r²SCAN puts the magnetic metals Cr, Fe and Co too low in energy beside many of their compounds, so this crystal's energy above the hull may be too high."], "caution": "Some of these results are doubtful; see the notes after them.", "structure": {"cell": {"a": 3.797, "c": 19.369}, "sites": [["Na", "1a", 0, 0, 0], ["Na", "1b", 0, 0, 0.5], ["Na", "2d", "1/3", "2/3", 0.1181], ["Co", "2d", "1/3", "2/3", 0.6912], ["Te", "2c", 0, 0, 0.2396], ["Te", "2d", "1/3", "2/3", 0.3781], ["F", "2d", "1/3", "2/3", 0.942]], "relaxed_in": "r²SCAN", "before_relaxation": {"source": "a calculated one, made by putting other elements into a structure from the Materials Project or the Crystallography Open Database and relaxing it with the learned potential PET-OMat", "space_group": "P-3m1", "cell": {"a": 3.771, "c": 20.202}, "sites": [["Na", "1a", 0, 0, 0], ["Na", "1b", 0, 0, 0.5], ["Na", "2d", "1/3", "2/3", 0.1228], ["Co", "2d", "1/3", "2/3", 0.6888], ["Te", "2c", 0, 0, 0.2432], ["Te", "2d", "1/3", "2/3", 0.3788], ["F", "2d", "1/3", "2/3", 0.9382]]}}, "values": {"formation_energy_eV_per_atom": -1.209, "energy_above_hull_meV_per_atom": 120, "cohesive_energy_eV_per_atom": 3.26, "band_gap_eV": 0.0, "states_at_fermi_level_per_eV_per_atom": 0.15, "unenhanced_sommerfeld_coefficient_mJ_per_K2_per_mol_of_atoms": 0.35, "density_g_per_cm3": 5.21, "volume_Å3_per_atom": 20.15, "magnetic_order": "none", "formation_energy_with_spin_orbit_eV_per_atom": -1.205, "band_gap_with_spin_orbit_eV": 0.0, "states_at_fermi_level_with_spin_orbit_per_eV_per_atom": 0.19, "dimensions_of_bonding": 3, "is_polar": false, "nearest_neighbours_Å": {"Na–F": 2.46, "Co–Te": 2.57, "Na–Te": 3.22}, "neighbours": {"Na1": "6 F at 2.46 Å [NaF₆ octahedron, angles 79 to 101°]", "Na2": "6 Te at 3.22 Å", "Na3": "3 F at 2.48 Å, 3 Na at 3.17 Å and 3 Te at 3.22 Å [NaF₃Te₃ octahedron, angles 72 to 100°]", "Co": "6 Te at 2.57 Å [CoTe₆ octahedron, angles 85 to 95°]", "Te1 and Te2": "3 Co at 2.57 Å and 3 Na at 3.22 Å", "F": "6 Na (3 at 2.46 and 3 at 2.48 Å)"}, "shortest_distances_of_other_pairs_Å": {"Co–Co": 3.8}, "lowest_mixture_of_other_formulas": [{"formula": "Na3TeF", "space_group": "Pm-3m", "share_of_atoms": 0.417, "formation_energy_eV_per_atom": -1.859, "structure_is_from": "Alexandria"}, {"formula": "CoTe2", "space_group": "Pnnm", "share_of_atoms": 0.375, "formation_energy_eV_per_atom": -0.167, "structure_is_from": "the Materials Project"}, {"formula": "NaF", "space_group": "Fm-3m", "share_of_atoms": 0.167, "formation_energy_eV_per_atom": -2.951, "structure_is_from": "the Materials Project"}, {"formula": "Co", "share_of_atoms": 0.042}], "energy_above_that_mixture_meV_per_atom": 120}, "notes_on_the_results": {"notes": ["The states at the Fermi level are averaged over about 0.1 eV. Its bands overlap so little that this average may be what gives it most of them, so they and the Sommerfeld coefficient are only rough.", "Through its 6 F, Na1 shares edges with 12 Na, and corners with 6 Na (Na–F–Na 179°). Through its 6 Te, Na2 shares edges with 6 Na and 6 Co, and corners with 6 Co. Through its 3 Te and 3 F, Na3 shares edges with 9 Na and 3 Co, and corners with 3 Na (Na–F–Na 179°) and 3 Co. Through its 6 Te, Co shares edges with 6 Na and 6 Co, and corners with 6 Na.", "The formation energy is relative to bcc Na, ferromagnetic fcc Co (lower in r²SCAN than its usual form), trigonal Te and F₂ molecules.", "Weak moments appear on a coarse mesh of k-points, but not on the finest.", "It has no gap, as the valence and conduction bands overlap, by at least 0.08 eV.", "With spin–orbit coupling it has no gap, as the valence and conduction bands overlap by at least 0.40 eV. Without it there is none, as they overlap by at least 0.08 eV. The two overlaps come from different k-points, so a change in them needn't all be the coupling's.", "Its bands, in r²SCAN, touch or overlap only slightly, and that functional can close a real gap."]}, "run_times": {"relaxation_and_ground_state": ["r²SCAN single point, 12 runs (12 atoms): from 13 s (162 k-points, light settings) to 66 s (441 k-points, spin-polarised) on 4 vCPUs, summing to 5.9 min.", "r²SCAN single point, 6 runs (spin-polarised, light settings): from 9 s (24 atoms, 81 k-points) to 19 s (24 atoms, 100 k-points) on 16 vCPUs, summing to 83 s.", "r²SCAN single point (24 atoms, 100 k-points, spin-polarised, light settings): 3 s on one H100 GPU.", "r²SCAN relaxation, 2 runs (12 atoms, 200 k-points, spin-polarised, 8 steps): 5 to 6 s each on one H100 GPU.", "r²SCAN single point with band energies, 4 runs (12 atoms, 225 k-points): from 10 s (bands at 15 k-points) to 50 s (bands at 350 k-points) on 4 vCPUs, summing to 1.8 min.", "r²SCAN single point with density of states (12 atoms, 144 k-points, 1,152-point k-mesh for the density of states): 21 s on 4 vCPUs (AMD EPYC 9R45).", "r²SCAN+SOC single point with density of states (12 atoms, 144 k-points, 1,152-point k-mesh for the density of states): 51 s on 16 vCPUs (AMD EPYC).", "r²SCAN+SOC single point with band energies (12 atoms, 144 k-points, bands at 11 k-points): 39 s on 4 vCPUs (Intel Xeon Platinum 8488C).", "Together these used 70 vCPU-minutes and 14 s of an H100."]}}